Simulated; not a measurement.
{"material": "amorphous SiO₂/largely crystalline HfO₂ with an oxide layer of 50% Pr and 50% W", "family": "dipole layers between amorphous silica and largely crystalline hafnia", "design": {"dopant": "Pr", "codopant": "W", "share": 50}, "added_cations_1e14_per_cm2": {"Pr": 3.63, "W": 3.63}, "method": "Learned potentials made this structure. NEP89 quenched the two films, and PET-MAD relaxed them, and then, with every mass set to 25 u, melted the middle of the stack at 5000 K, held it at 3200 K for 4.5 ps, cooled it to 1400 K in 9 ps and then to 100 K, and relaxed it. r²SCAN in our DFT code at 500 eV (PAW, Γ point, dipole correction) then relaxed it for up to 12 steps, towards 0.12 eV/Å. Atoms tagged 0 stayed where the potentials put them, and those tagged 2 moved as one body. The undoped stacks' and crystalline oxides' values were calculated beforehand in our DFT code, with the same PAW files. A threshold shift is the vacuum step of a blank, which is the same stack with a layer of HfO₂, less this stack's. The learned potential is poor for open 4f shells, so it melted La in place of Pr, and only the DFT relaxation tells the two apart. There Pr is trivalent, with its 4f electrons held in the core, so their levels are left out of the gap.", "check_against_measurements": "This method missed its check: for six elements, differences between mean shifts were 0.32 V off, where 0.25 was allowed and predicting no change gives 0.44. That supports a large change's direction, and not its size. The other quantities are unchecked. No measured shift was compared for Pr. No measured shift was compared for W.", "limits": "There is no silicon channel, gate metal or fixed charge, and the layer was put at the interface by hand. The potentials have no explicit long-range electrostatics. PET-MAD's energies favour large dipoles more than r²SCAN's do, so it probably exaggerates differences between layers. The slab's free faces can set its gap. The melt's height is fixed by an assumed volume for each oxide, which the added thickness mostly repeats.", "note": "This is one small glass. Its step scatters from glass to glass by 0.6 to 1.2 V, depending on the layer, so only the mean of many is a prediction. A state's shares are as our DFT code divides it among the atoms, and another division would give other shares.", "caution": "Some of these results are doubtful; see the notes after them.", "zero_of_the_shifts": "The blank only adds HfO₂ to HfO₂, which should shift nothing, yet its vacuum step lies 0.26 ± 0.05 V from that of the stack with no layer, for an unknown cause. So the zero of these shifts is unsure by about that much, and those from the blank were mostly more negative than the measured ones.", "threshold_shift_of_all_cells_V": {"mean": -0.408, "standard_error": 0.081, "cells": 127, "mean_from_the_stack_with_no_layer": -0.145}, "r2SCAN": {"vacuum_step_hafnia_less_silica_eV": -1.164, "slab_gap_eV": 3.412, "highest_filled_state_shares": {"Si": 0.0, "O": 0.95, "Hf": 0.05, "Pr": 0.0, "W": 0.0}, "lowest_empty_state_shares": {"Si": 0.0, "O": 0.4, "Hf": 0.04, "Pr": 0.03, "W": 0.54}, "threshold_shift_V": -0.437, "largest_force_left_eV_per_angstrom": 0.084, "dopants": {"Pr": {"effective_coordination_number": 6.12, "oxygen_bond_angstrom": 2.452, "share_of_its_oxygens_on_Si": 0.05, "share_of_its_oxygens_on_Hf": 0.5}, "W": {"effective_coordination_number": 4.07, "oxygen_bond_angstrom": 1.809, "share_of_its_oxygens_on_Si": 0.06, "share_of_its_oxygens_on_Hf": 0.29}}, "Si_O_Si_bridges": 47, "oxygens_on_one_Si": 2, "O_O_bonds": 0}, "structure_from_the_learned_potentials": {"cell_angstrom": [10.5, 10.5, 30.0], "elements": "Si Si Si Si O Si O O O O O O O O Si O Si O O O O Si Si O Si O Si Si O Si O Si O O Si O O Si Si O Si O O O Si O Si O O O O O O O O Si O O O Si O O O O O O Si O O O Si O O O O Hf Hf Hf O O Hf O Hf O Hf O O Hf O O Hf Hf O O Hf Hf O O Hf Hf O O O O Hf O O Hf O Hf O O Hf O O O O O O O Hf O O O O Hf Hf O O O O O Hf Hf O O O O O O O O Hf Hf Pr O O O W O W O O W O O O O Pr O W O O O O O O Pr Pr O", "tags": "10110101010010101001100110010000001010010001110011011111001011010101111012222222211112211112212111111122111221212121221211121121221112221212222211111111111111111111111111", "positions_angstrom": [[5.49, 9.956, 12.897], [0.029, 0.477, 6.221], [4.382, 1.146, 10.886], [1.443, 1.033, 9.889], [0.359, 4.674, 5.582], [9.363, 2.483, 10.999], [9.82, 3.483, 7.604], [8.674, 1.192, 11.726], [0.684, 6.24, 7.791], [6.896, 9.698, 12.048], [0.181, 1.954, 5.569], [3.672, 9.9, 7.873], [10.352, 7.582, 10.009], [10.15, 7.222, 5.593], [4.56, 3.864, 9.569], [7.643, 7.976, 5.67], [10.31, 6.186, 9.146], [6.54, 6.491, 7.469], [8.519, 3.264, 5.301], [4.968, 10.41, 10.012], [1.51, 8.241, 12.159], [5.299, 6.483, 8.48], [2.772, 0.63, 7.272], [1.586, 3.381, 15.136], [8.342, 10.104, 11.422], [7.267, 3.893, 7.523], [9.726, 9.904, 8.742], [3.081, 4.891, 12.132], [4.418, 3.445, 7.972], [9.18, 8.419, 6.097], [9.658, 9.838, 5.421], [4.358, 3.107, 6.402], [4.987, 6.878, 5.39], [2.139, 1.494, 8.5], [0.115, 4.976, 11.773], [1.559, 10.446, 6.429], [4.243, 8.893, 12.56], [0.732, 6.16, 6.161], [6.57, 6.749, 5.88], [5.303, 7.999, 9.044], [3.713, 6.039, 6.053], [9.44, 8.628, 7.716], [3.912, 6.239, 7.657], [5.057, 2.479, 10.261], [4.243, 9.198, 9.239], [3.457, 6.471, 12.03], [8.556, 4.02, 8.478], [9.779, 0.637, 7.665], [4.916, 0.918, 12.397], [10.054, 6.426, 12.287], [2.232, 6.563, 5.66], [0.335, 2.054, 10.448], [5.442, 5.25, 9.536], [9.474, 9.076, 12.021], [8.445, 3.076, 9.791], [10.492, 7.874, 11.635], [7.074, 5.351, 5.23], [8.817, 5.601, 8.801], [9.618, 3.722, 12.031], [9.993, 3.36, 5.992], [0.437, 5.094, 10.178], [2.732, 1.015, 10.902], [3.708, 4.437, 5.705], [0.64, 10.121, 9.59], [3.584, 1.677, 6.313], [1.519, 4.695, 12.49], [7.146, 3.866, 5.898], [3.369, 4.243, 10.656], [3.117, 8.506, 10.193], [8.484, 9.976, 9.79], [3.1, 8.038, 11.756], [5.812, 2.971, 5.668], [7.663, 2.838, 20.719], [0.69, 6.665, 24.717], [7.693, 6.665, 24.71], [4.193, 0.046, 23.24], [5.942, 2.711, 24.34], [7.692, 0.048, 23.241], [5.942, 4.181, 22.947], [9.444, 6.71, 22.754], [9.441, 2.71, 24.347], [5.971, 8.339, 19.009], [4.165, 9.588, 19.307], [7.658, 0.368, 21.112], [0.675, 9.576, 19.546], [5.943, 6.709, 22.754], [9.443, 4.181, 22.956], [4.137, 4.338, 19.362], [2.428, 3.198, 19.029], [4.246, 5.539, 21.071], [7.597, 9.601, 19.523], [7.693, 5.296, 23.237], [7.688, 3.858, 24.767], [0.669, 5.566, 21.102], [0.693, 5.298, 23.243], [7.506, 4.294, 19.213], [9.39, 0.559, 19.047], [4.21, 8.109, 20.821], [0.828, 4.454, 19.388], [2.417, 1.751, 20.581], [0.692, 2.9, 20.805], [4.165, 2.885, 20.828], [2.439, 1.462, 22.757], [2.441, 9.434, 22.956], [9.442, 1.842, 20.594], [0.667, 0.399, 21.097], [8.2, 1.45, 16.49], [0.69, 0.048, 23.243], [5.944, 1.458, 22.757], [5.905, 6.977, 20.613], [2.438, 6.712, 22.759], [9.451, 9.818, 15.12], [4.192, 5.297, 23.238], [2.38, 8.436, 19.1], [4.194, 6.663, 24.713], [9.353, 8.644, 19.509], [9.441, 9.433, 22.951], [4.193, 3.856, 24.765], [4.163, 0.34, 21.016], [5.943, 9.43, 22.95], [5.897, 1.746, 20.61], [5.929, 0.427, 19.071], [7.836, 5.586, 20.806], [0.692, 1.416, 24.718], [9.503, 3.486, 18.982], [9.453, 7.085, 20.733], [2.442, 2.71, 24.343], [10.298, 6.442, 18.913], [7.691, 9.107, 24.768], [0.689, 9.108, 24.768], [0.752, 8.146, 21.034], [2.537, 5.702, 19.155], [2.462, 7.036, 20.656], [2.441, 7.96, 24.344], [4.193, 9.105, 24.767], [0.692, 3.858, 24.77], [7.565, 8.098, 21.0], [7.692, 1.415, 24.716], [4.22, 9.768, 17.254], [4.191, 1.414, 24.712], [2.442, 4.183, 22.954], [9.442, 1.461, 22.76], [5.942, 7.959, 24.34], [9.441, 7.959, 24.34], [5.812, 0.783, 16.316], [9.428, 6.993, 16.138], [5.847, 5.703, 18.973], [8.322, 3.943, 14.591], [0.366, 6.855, 17.108], [0.22, 9.112, 17.484], [9.323, 10.478, 16.689], [5.767, 9.993, 14.474], [5.837, 3.136, 18.946], [3.334, 3.322, 15.192], [3.756, 4.229, 16.628], [7.958, 4.952, 17.385], [1.77, 7.504, 16.244], [6.417, 4.438, 12.574], [9.737, 3.34, 16.317], [3.736, 4.173, 13.489], [6.614, 4.34, 14.272], [3.506, 1.542, 15.597], [0.707, 5.05, 17.123], [5.603, 2.999, 15.014], [7.844, 9.427, 17.378], [6.227, 5.943, 15.034], [2.356, 0.411, 19.035], [2.21, 10.002, 16.369], [6.988, 6.945, 16.944], [0.317, 1.117, 16.666]]}, "structure_after_r2SCAN": {"cell_angstrom": [10.5, 10.5, 30.0], "elements": "Si Si Si Si O Si O O O O O O O O Si O Si O O O O Si Si O Si O Si Si O Si O Si O O Si O O Si Si O Si O O O Si O Si O O O O O O O O Si O O O Si O O O O O O Si O O O Si O O O O Hf Hf Hf O O Hf O Hf O Hf O O Hf O O Hf Hf O O Hf Hf O O Hf Hf O O O O Hf O O Hf O Hf O O Hf O O O O O O O Hf O O O O Hf Hf O O O O O Hf Hf O O O O O O O O Hf Hf Pr O O O W O W O O W O O O O Pr O W O O O O O O Pr Pr O", "tags": "10110101010010101001100110010000001010010001110011011111001011010101111012222222211112211112212111111122111221212121221211121121221112221212222211111111111111111111111111", "positions_angstrom": [[5.504, 9.87, 12.823], [0.029, 0.477, 6.221], [4.382, 1.15, 10.905], [1.448, 1.023, 9.889], [0.359, 4.674, 5.582], [9.362, 2.462, 10.979], [9.82, 3.483, 7.604], [8.657, 1.182, 11.697], [0.684, 6.24, 7.791], [6.872, 9.653, 11.93], [0.181, 1.954, 5.569], [3.672, 9.9, 7.873], [10.349, 7.579, 9.984], [10.15, 7.222, 5.593], [4.567, 3.868, 9.543], [7.643, 7.976, 5.67], [10.301, 6.188, 9.128], [6.54, 6.491, 7.469], [8.519, 3.264, 5.301], [4.974, 10.439, 10.002], [1.469, 8.28, 12.107], [5.299, 6.483, 8.48], [2.772, 0.63, 7.272], [1.649, 3.875, 14.914], [8.332, 10.096, 11.389], [7.267, 3.893, 7.523], [9.726, 9.904, 8.742], [3.034, 4.996, 11.905], [4.418, 3.445, 7.972], [9.18, 8.419, 6.097], [9.658, 9.838, 5.421], [4.358, 3.107, 6.402], [4.987, 6.878, 5.39], [2.139, 1.494, 8.5], [0.09, 4.974, 11.723], [1.559, 10.446, 6.429], [4.203, 8.892, 12.484], [0.732, 6.16, 6.161], [6.57, 6.749, 5.88], [5.276, 7.992, 9.072], [3.713, 6.039, 6.053], [9.44, 8.628, 7.716], [3.912, 6.239, 7.657], [5.027, 2.507, 10.308], [4.25, 9.226, 9.226], [3.401, 6.547, 11.734], [8.556, 4.02, 8.478], [9.779, 0.637, 7.665], [4.928, 0.875, 12.417], [10.034, 6.417, 12.256], [2.232, 6.563, 5.66], [0.335, 2.042, 10.437], [5.458, 5.242, 9.514], [9.442, 9.055, 11.982], [8.442, 3.075, 9.787], [10.461, 7.868, 11.605], [7.074, 5.351, 5.23], [8.817, 5.601, 8.801], [9.653, 3.686, 12.023], [9.993, 3.36, 5.992], [0.41, 5.074, 10.136], [2.728, 1.018, 10.923], [3.708, 4.437, 5.705], [0.634, 10.118, 9.592], [3.584, 1.677, 6.313], [1.524, 4.743, 12.388], [7.146, 3.866, 5.898], [3.281, 4.262, 10.484], [3.038, 8.638, 10.123], [8.475, 9.982, 9.76], [3.036, 8.113, 11.654], [5.812, 2.971, 5.668], [7.537, 3.511, 19.982], [0.548, 7.342, 23.982], [7.551, 7.341, 23.975], [4.051, 0.722, 22.504], [5.8, 3.387, 23.605], [7.55, 0.724, 22.506], [5.8, 4.858, 22.212], [9.303, 7.386, 22.019], [9.3, 3.386, 23.612], [5.852, 8.964, 18.318], [4.027, 10.197, 18.649], [7.519, 1.042, 20.382], [0.525, 10.212, 18.875], [5.802, 7.385, 22.019], [9.301, 4.858, 22.221], [3.991, 4.97, 18.566], [2.236, 3.824, 18.301], [4.097, 6.201, 20.333], [7.453, 10.22, 18.853], [7.551, 5.972, 22.502], [7.546, 4.534, 24.032], [0.521, 6.23, 20.374], [0.551, 5.974, 22.508], [7.345, 4.973, 18.444], [9.29, 1.2, 18.322], [4.062, 8.746, 20.115], [0.674, 5.114, 18.666], [2.269, 2.41, 19.842], [0.536, 3.572, 20.088], [4.017, 3.533, 20.058], [2.297, 2.138, 22.022], [2.299, 10.11, 22.221], [9.298, 2.507, 19.854], [0.536, 1.07, 20.375], [8.087, 2.066, 15.868], [0.548, 0.724, 22.508], [5.802, 2.135, 22.022], [5.762, 7.595, 19.884], [2.297, 7.389, 22.024], [9.235, 10.471, 14.435], [4.051, 5.973, 22.503], [2.225, 9.073, 18.372], [4.052, 7.339, 23.978], [9.21, 9.306, 18.842], [9.3, 10.109, 22.216], [4.051, 4.532, 24.03], [4.032, 1.01, 20.3], [5.801, 10.107, 22.215], [5.768, 2.423, 19.872], [5.795, 1.067, 18.339], [7.685, 6.25, 20.061], [0.55, 2.092, 23.983], [9.37, 4.113, 18.214], [9.305, 7.729, 20.012], [2.3, 3.386, 23.608], [10.173, 7.133, 18.19], [7.549, 9.783, 24.032], [0.547, 9.784, 24.033], [0.617, 8.798, 20.333], [2.379, 6.334, 18.423], [2.316, 7.665, 19.923], [2.299, 8.637, 23.609], [4.051, 9.781, 24.032], [0.551, 4.535, 24.035], [7.412, 8.745, 20.314], [7.551, 2.092, 23.982], [4.133, 10.218, 16.642], [4.05, 2.09, 23.977], [2.3, 4.859, 22.219], [9.3, 2.138, 22.025], [5.801, 8.635, 23.605], [9.299, 8.636, 23.605], [5.797, 1.182, 15.828], [9.179, 7.708, 15.419], [5.685, 6.347, 18.23], [8.229, 4.574, 14.088], [0.137, 7.541, 16.357], [0.037, 9.698, 16.812], [9.207, 11.1, 16.023], [5.865, 9.814, 14.378], [5.723, 3.764, 18.224], [3.379, 3.776, 14.973], [3.836, 4.794, 16.35], [7.816, 5.67, 16.671], [1.54, 8.158, 15.451], [6.307, 4.612, 12.113], [9.664, 3.917, 15.74], [3.815, 4.434, 13.244], [6.49, 4.765, 13.811], [3.504, 1.999, 15.293], [0.503, 5.741, 16.385], [5.62, 3.421, 14.746], [7.699, 10.06, 16.719], [5.988, 6.415, 14.353], [2.225, 1.031, 18.307], [2.09, 10.529, 15.851], [6.746, 7.691, 16.138], [0.226, 1.685, 15.97]]}, "notes_on_the_results": {"known_limit": "Where our DFT code holds a lanthanide's 4f shell in the core, it uses pslibrary's PAW files with an added f projector. That projector was set by agreement with VASP, so a repeat in VASP isn't wholly independent. "}, "run_times": ["melt and quench of 2 cells with the learned potential PET-MAD, 64 runs (170 atoms): 2,576 to 5,684 s each on 4 vCPUs (AMD EPYC, Intel Xeon).", "r²SCAN relaxation in our DFT code, 128 runs (170 atoms): 158 to 1,750 s each on 16 vCPUs (AMD EPYC, Intel Xeon).", "HSE06 single point in our DFT code, 4 runs (170 atoms): 580 to 999 s each on 16 vCPUs (AMD EPYC, Intel Xeon)."]}